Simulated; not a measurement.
{"formula": "AuIn5", "space_group": "C2/m", "property": "orbital make-up of the electronic states", "method": {"name": "r²SCAN, with Löwdin's projections of the states", "program": "our DFT code", "known_error": "In our tests on 61 crystals, our DFT code and VASP agreed within 0.05 eV on a centre and 1 point on a share nine times in ten, but another choice of orbitals often changes a share by 10 to 60% of itself, and typically moves a centre by 0.1 eV, or by 0.3 for an early metal's d and 0.7 for a metal's p."}, "notes": ["Our DFT code projects the states on free atoms' orbitals, made orthogonal by Löwdin's method, and our own script averages over energy, so counts and shares are approximate.", "A shell's centre is the mean energy of the middle 80% of its filled states, over all its element's atoms, and its marks are the means around their 10% and 90% points. Its count includes its share of the bonds, so a formally empty shell has one too.", "Energies are from the Fermi level, and states are counted down to −12 eV, or −17 for In 5s and In 5p. A shell may have gaps between its marks, so its centre is a mean and needn't be a level. Weight in a distant band can pull a mark far out, and the centre too.", "Densities of states are of both spins, and are converged to about 5%, except beside narrow peaks and in dips. Those at the Fermi level are averaged over about 0.1 eV, so beside a steep edge they take in its tail.", "The rest of the states lies in shells that aren't named, such as most elements' outer s, or in no orbital, as between the atoms. Most metals' empty p shells aren't projected on, so their neighbours' counts and shares take in part of that weight.", "These states are calculated without spin–orbit coupling, which would split Au 5d and In 5p."], "caution": "The crystal's structure or ground state is in some doubt; see the notes after the results.", "values": {"filled_shells": {"Au 5d": {"electrons_per_atom": 9.6, "centre_eV": -5.06, "lower_mark_eV": -6.2, "upper_mark_eV": -3.7}, "In 5s": {"electrons_per_atom": 1.2, "centre_eV": -5.02, "lower_mark_eV": -8.5, "upper_mark_eV": -1.2}, "In 5p": {"electrons_per_atom": 1.8, "centre_eV": -3.46, "lower_mark_eV": -7.7, "upper_mark_eV": -0.5}}, "states_at_the_fermi_level_per_eV_per_atom": 0.43, "mean_states_per_eV_per_atom_in_ranges_from_the_fermi_level": {"−1.5 to 0 eV": 0.42, "−0.3 to 0 eV": 0.43, "0 to 0.3 eV": 0.42, "0 to 1.5 eV": 0.41}, "shares_at_the_fermi_level_percent": {"In 5p": 70, "In 5s": 20, "Au 5d": 3, "the rest": 7}, "states_at_the_fermi_level_per_eV_per_atom_of_its_element": {"Au 5d": 0.079, "In 5s": 0.1, "In 5p": 0.36}}, "structure": {"cell": {"a": 13.646, "b": 3.239, "c": 9.5, "beta": 134.11}, "sites": [["Au", "2a", 0, 0, 0], ["In", "2c", 0, 0, 0.5], ["In", "4i", 0.2823, 0, 0.6697], ["In", "4i", 0.3881, 0, 0.1224]], "relaxed_in": "r²SCAN", "starting_structure": "a calculated one from the Alexandria database"}, "ground_state": {"method": "r²SCAN", "program": "our DFT code", "energy_above_hull_meV_per_atom": 81, "magnetic_order": "none"}, "notes_on_the_results": {"notes": ["Within 1.5 eV of the Fermi level the density of states, per eV and atom and averaged over about 0.1 eV, is highest (0.45) at +1.25 eV. Within 1.5 eV of the Fermi level it is lowest (0.37) at the lower end of that range.", "The remaining notes are on the crystal's structure and ground state.", "The crystal's relaxation moved far from the starting structure."]}, "run_times": {"this_property": ["Our DFT code, r²SCAN single point with density of states (6 atoms, 12×12×12 k-mesh, 21×21×21 k-mesh for the density of states): 84 s on 16 vCPUs (AMD EPYC)."]}}